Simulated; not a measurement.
{"formula": "LaY2ScSe4", "space_group": "P2/m", "property": "relaxed structure and formation energy", "method": {"name": "r²SCAN", "program": "dft", "known_error": "On compounds other than oxides and halides in our tests, it missed measured formation enthalpies by 0.06 eV per atom and volumes by 1.6% on average. Its competing phases and elements may have used any of our builds. Put on one zero, their energies agreed within 0.13 meV per atom in nine of ten, but about one magnetic run in fifty ended in another state."}, "notes": ["A learned potential took the relaxation's first steps, and DFT finished it. No distortion of lower symmetry was looked for, except any that an order of spins or orbitals brings, so the crystal may be unstable against one.", "The hull is built from a list of measured and predicted phases of these elements, in the same method. Most of those were relaxed by a learned potential and then loosely by DFT, which in a few left the potential's cell as it was.", "In our tests the cohesive energies of 22 transition metals missed by 0.4 eV per atom on average, and a compound carries its elements' errors in proportion.", "The states at the Fermi level are averaged over about 0.1 eV.", "A label such as Y1 counts that element's sites, in the structure's order.", "Our list of phases has no other structure of this formula, so none was compared."], "values": {"formation_energy_eV_per_atom": -1.979, "energy_above_hull_meV_per_atom": 52, "cohesive_energy_eV_per_atom": 5.27, "band_gap_eV": 0.0, "states_at_fermi_level_per_eV_per_atom": 0.59, "unenhanced_sommerfeld_coefficient_mJ_per_K2_per_mol_of_atoms": 1.39, "density_g_per_cm3": 5.79, "volume_Å3_per_atom": 24.27, "magnetic_order": "none", "dimensions_of_bonding": 3, "is_polar": false, "nearest_neighbours_Å": {"Y–Se": 2.82, "Sc–Se": 2.84, "La–Se": 2.96}, "neighbours": {"La": "6 Se (2 at 2.96 and 4 at 2.97 Å) [LaSe₆ octahedron, angles 87 to 93°]", "Y1": "6 Se at 2.95 Å [YSe₆ octahedron, angles 87 to 93°]", "Y2": "6 Se (4 at 2.82 and 2 at 2.83 Å) [YSe₆ octahedron]", "Sc": "6 Se at 2.84 Å [ScSe₆ octahedron]", "Se1": "3 Y (1 at 2.83 and 2 at 2.95 Å), 2 Sc at 2.84 Å and 1 La at 2.96 Å", "Se2": "3 Y (2 at 2.82 and 1 at 2.95 Å), 1 Sc at 2.84 Å and 2 La at 2.97 Å"}, "lowest_mixture_of_other_formulas": [{"formula": "LaY2Se3", "space_group": "P-3m1", "share_of_atoms": 0.75, "formation_energy_eV_per_atom": -2.096, "structure_is_from": "OQMD"}, {"formula": "ScSe", "space_group": "P6_3/mmc", "share_of_atoms": 0.25, "formation_energy_eV_per_atom": -1.836, "structure_is_by_analogy": true}], "energy_above_that_mixture_meV_per_atom": 52}, "structure": {"cell": {"a": 7.078, "b": 4.079, "c": 7.124, "beta": 109.23}, "sites": [["La", "1a", 0, 0, 0], ["Y", "1e", 0.5, 0.5, 0], ["Y", "1g", 0.5, 0, 0.5], ["Sc", "1f", 0, 0.5, 0.5], ["Se", "2m", 0.2462, 0, 0.7344], ["Se", "2n", 0.2575, 0.5, 0.2672]], "relaxed_in": "r²SCAN", "before_relaxation": {"source": "a calculated one from the Alexandria database", "space_group": "P2/m", "cell": {"a": 7.093, "b": 4.059, "c": 7.175, "beta": 108.91}, "sites": [["La", "1a", 0, 0, 0], ["Y", "1e", 0.5, 0.5, 0], ["Y", "1g", 0.5, 0, 0.5], ["Sc", "1f", 0, 0.5, 0.5], ["Se", "2m", 0.245, 0, 0.7341], ["Se", "2n", 0.2563, 0.5, 0.2669]]}}, "notes_on_the_results": {"notes": ["Through its 6 Se, La shares edges with 2 La, 6 Y and 4 Sc, and corners with 6 Y. Through its 6 Se, Y1 shares edges with 4 La, 6 Y and 2 Sc, and corners with 6 Sc. Through its 6 Se, Y2 shares edges with 2 La, 6 Y and 4 Sc, and corners with 6 La. Through its 6 Se, Sc shares edges with 4 La, 6 Y and 2 Sc, and corners with 6 Y.", "The formation energy is relative to double hcp La, hcp Y (ferromagnetic in r²SCAN, unlike the real metal; the moments lower that metal by about 40 meV per Y atom), hcp Sc (ferromagnetic in r²SCAN, unlike the real metal; the moments lower that metal by about 40 meV per Sc atom) and trigonal Se.", "The ScSe in the mixture lies 33 meV per atom below a measured form, which is in space group Fm-3m (COD 1537916).", "No lower state came from starting with parallel or opposed spins."]}, "run_times": {"relaxation_and_ground_state": ["The learned potential PET-MAD, first guess at the structure, which DFT may not use (8 atoms): 11 s on 4 vCPUs (Intel Xeon).", "r²SCAN single point, 9 runs (8 atoms): from 13 s (192 k-points, light settings) to 24 s (168 k-points, spin-polarised, light settings) on 4 vCPUs (AMD EPYC), summing to 2.6 min.", "r²SCAN single point, 5 runs: from 11 s (8 atoms, 432 k-points) to 18 s (16 atoms, 90 k-points, spin-polarised, light settings) on 16 vCPUs (AMD EPYC), summing to 77 s.", "r²SCAN relaxation, 2 runs (8 atoms): 13 s (224 k-points, 5 steps) and 18 s (432 k-points, 4 steps) on 16 vCPUs (AMD EPYC).", "r²SCAN single point with band energies (8 atoms, 240 k-points, bands at 324 k-points): 13 s on 16 vCPUs (AMD EPYC).", "Together these used 43 vCPU-minutes."]}}